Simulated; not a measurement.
{"material": "amorphous Fe₇₃Hf₁₅Si₁₂", "nominal_atomic_percent": {"Fe": 73.0, "Hf": 15.0, "Si": 12.0}, "how_its_cells_were_made": "The learned potential PET-OMat-S 1.0 cooled 4 melts of about 100 atoms (starting temperature 1900 to 2100 K) at 21 to 24 K/ps, with its pressure corrected to DFT's, to 45% of their starting temperature, and then to 300 K in a few ps. VASP, in r²SCAN at one k-point, with collinear spin from a ferromagnetic start, then relaxed each glass's atoms and volume at 0 K. So fast a quench leaves more disorder than a real glass has, and the composition may really crystallise or unmix.", "cell": "Number 3 of 4. One cell's values scatter about the glass's.", "atoms_in_the_cell": {"Fe": 73, "Hf": 15, "Si": 12}, "structure": {"method": "A learned potential's quench, relaxed in r²SCAN by VASP.", "cubic_cell_side_angstrom": 10.996, "positions_angstrom": {"Fe": [[2.37, 10.51, 2.04], [5.29, 4.58, 6.44], [2.82, 7.77, 7.36], [1.77, 10.16, 7.41], [10.22, 5.29, 5.36], [2.58, 7.13, 4.88], [7.77, 5.98, 6.13], [10.55, 2.4, 8.8], [3.12, 5.38, 6.67], [6.67, 1.78, 10.67], [5.85, 2.48, 8.38], [1.81, 1.46, 8.32], [3.38, 9.62, 5.7], [6.81, 10.23, 3.01], [5.91, 8.51, 1.55], [4.88, 9.26, 7.71], [9.09, 1.27, 0.21], [8.56, 7.35, 8.66], [1.98, 8.4, 2.98], [7.09, 4.59, 8.1], [5.18, 8.89, 10.25], [7.23, 9.32, 8.94], [9.79, 2.35, 2.29], [8.12, 2.34, 7.73], [2.88, 1.66, 1.3], [8.51, 8.51, 1.87], [7.34, 7.8, 10.77], [4.35, 9.22, 3.41], [1.1, 3.34, 1.75], [0.71, 8.67, 5.89], [1.7, 1.82, 3.83], [9.37, 9.47, 10.29], [8.84, 6.57, 3.5], [7.37, 8.33, 6.65], [6.5, 5.51, 4.06], [3.33, 3.97, 0.41], [10.89, 9.44, 2.81], [0.06, 10.97, 9.33], [4.83, 6.46, 0.26], [5.76, 3.23, 3.83], [7.09, 1.32, 1.98], [6.83, 7.95, 3.83], [0.29, 7.0, 4.21], [0.55, 9.43, 0.53], [3.47, 3.12, 5.25], [3.44, 8.42, 1.0], [0.38, 0.73, 1.23], [8.58, 4.16, 3.99], [1.59, 4.67, 4.39], [10.37, 3.23, 0.02], [1.45, 7.29, 0.11], [10.66, 7.25, 1.91], [4.02, 5.18, 4.3], [4.15, 0.55, 7.53], [9.47, 9.52, 7.61], [10.69, 2.99, 4.33], [4.34, 4.78, 8.86], [5.61, 0.11, 9.35], [7.02, 6.37, 1.71], [0.14, 5.37, 0.35], [1.56, 10.41, 4.42], [5.88, 9.9, 5.2], [5.77, 4.15, 10.59], [3.99, 2.05, 10.01], [7.33, 10.33, 0.28], [8.28, 3.31, 9.83], [5.06, 4.81, 2.03], [5.49, 1.92, 6.0], [3.58, 2.93, 7.61], [0.94, 6.26, 6.71], [9.46, 3.38, 6.35], [9.06, 10.85, 2.16], [8.59, 0.48, 9.09]], "Hf": [[9.05, 9.39, 4.7], [4.4, 0.89, 3.79], [2.72, 10.38, 9.94], [0.44, 8.1, 8.8], [1.83, 4.93, 9.33], [7.18, 0.04, 6.99], [7.74, 3.79, 1.54], [10.52, 0.76, 6.57], [4.87, 10.9, 0.99], [1.06, 3.47, 6.64], [2.23, 5.87, 2.11], [9.88, 5.09, 8.44], [5.87, 6.87, 8.58], [5.04, 7.31, 5.68], [8.03, 1.46, 4.4]], "Si": [[10.59, 0.61, 3.78], [7.21, 3.63, 5.81], [1.47, 2.14, 10.49], [2.44, 1.07, 5.99], [9.76, 7.33, 6.55], [3.26, 3.4, 2.9], [4.67, 6.97, 2.88], [10.56, 4.91, 2.78], [7.72, 5.57, 10.29], [9.72, 7.13, 10.77], [3.29, 7.45, 9.65], [5.15, 2.55, 1.43]]}}, "density": {"method": "The volume that VASP's r²SCAN gave after the learned potential's quench.", "known_error": "Against 31 measured amorphous metals it was 3% high on average, and its root-mean-square error in a change was 9%.", "g_per_cm3": 8.86}}